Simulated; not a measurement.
{"formula": "MnAl2(PO4)2(OH)2·8H2O", "space_group": "P-1", "property": "relaxed structure and formation energy", "method": {"name": "r²SCAN+U (U = 1.7 eV on Mn)", "program": "dft", "known_error": "On oxides and halides with a U in our tests, it missed measured formation enthalpies by 0.03 eV per atom and volumes by 1% on average. Its competing phases and elements may have used any of our builds. Put on one zero, their energies agreed within 0.13 meV per atom in nine of ten, but about one magnetic run in fifty ended in another state."}, "notes": ["The hull is built from a list of measured and predicted phases of these elements, in the same method. Most of those were relaxed by a learned potential and then loosely by DFT, which in a few left the potential's cell as it was.", "The energies of the metals with a U, and of O₂, F₂ and Cl₂, each have a shift that is fitted to measured formation enthalpies.", "The formation energy leaves out zero-point energy, which matters with so much hydrogen.", "A label such as Al1 counts that element's sites, in the structure's order.", "Our list of phases has no other structure of this formula, so none was compared.", "In our tests on oxides of divalent Mn or Ni, the gap in r²SCAN with a U was mostly too narrow, by up to 1.8 eV.", "r²SCAN+U can choose the wrong magnetic order, or give one to a crystal that really has none."], "caution": "Some of these results are doubtful; see the notes after them.", "values": {"formation_energy_eV_per_atom": -1.704, "energy_above_hull_meV_per_atom": 1, "band_gap_eV": 4.18, "gap_is_direct": false, "least_direct_gap_eV": 4.19, "density_g_per_cm3": 2.35, "volume_Å3_per_atom": 8.21, "magnetic_order": "ferromagnetic", "kind_of_order_is_decided_in_this_method": false, "net_moment_μB_per_formula_unit": 5.0, "dimensions_of_bonding": 3, "is_polar": false, "nearest_neighbours_Å": {"H–O": 0.97, "P–O": 1.54, "Al–O": 1.86, "Mn–O": 2.16}, "neighbours": {"Mn": "6 O (2 at 2.16, 2 at 2.18 and 2 at 2.19 Å) [MnO₆ octahedron, angles 84 to 96°]", "Al1 and Al2": "6 O at 1.86 to 1.98 Å [AlO₆ octahedron, angles 85 to 95°]", "H1, H5 and H8": "1 O at 0.99 to 1.00 Å, facing 1 O at 1.64 to 1.73 Å (O–H···O 166 to 173°)", "H2": "1 O at 0.97 Å, facing 1 O at 2.41 Å (O–H···O 150°)", "H3, H4, H6 and H9": "1 O at 0.97 to 0.98 Å, facing 1 O at 1.75 to 1.85 Å (O–H···O 159 to 169°)", "H7": "1 O at 0.97 Å, facing 1 O at 2.19 Å (O–H···O 157°)", "P": "4 O (3 at 1.54 and 1 at 1.55 Å)", "O1": "2 H at 0.97 and 0.99 Å (105° apart)", "O2": "1 P at 1.54 Å and 1 Mn at 2.18 Å (P–O–Mn 137°)", "O3, O4 and O6": "1 P at 1.54 to 1.55 Å and 1 Al at 1.89 to 1.93 Å (P–O–Al 129 to 139°)", "O5 and O7": "2 H at 0.97 to 0.98 Å (104 to 106° apart) and 1 Mn at 2.16 to 2.19 Å", "O8": "1 H at 0.97 Å and 2 Al at 1.86 and 1.88 Å (Al–O–Al 136°)", "O9": "2 H at 1.00 Å (104° apart) and 1 Al at 1.98 Å"}, "shortest_distances_of_other_pairs_Å": {"Al–Al": 3.47}, "lowest_mixture_of_other_formulas": [{"formula": "H2O", "space_group": "Cmc2_1", "share_of_atoms": 0.439, "formation_energy_eV_per_atom": -1.094, "structure_is_from": "the Materials Project"}, {"formula": "Al2(PO4)(OH)3", "space_group": "C2/m", "share_of_atoms": 0.254, "formation_energy_eV_per_atom": -2.429, "structure_is_from": "the Materials Project"}, {"formula": "Mn5(HPO4)2(PO4)2·4H2O", "space_group": "C2/c", "share_of_atoms": 0.19, "formation_energy_eV_per_atom": -1.94, "structure_is_from": "the Materials Project"}, {"formula": "AlPO4·2H2O", "space_group": "P2_1/c", "share_of_atoms": 0.117, "formation_energy_eV_per_atom": -2.042, "structure_is_from": "the Materials Project"}], "energy_above_that_mixture_meV_per_atom": 1}, "measured": ["Measured: volume 8.25 Å³/atom (diffraction)."], "structure": {"cell": {"a": 5.234, "b": 6.934, "c": 10.328, "alpha": 96.74, "beta": 101.66, "gamma": 110.38}, "sites": [["Mn", "1a", 0, 0, 0], ["Al", "1f", 0.5, 0, 0.5], ["Al", "1h", 0.5, 0.5, 0.5], ["H", "2i", 0.0855, 0.6537, 0.813], ["H", "2i", 0.09, 0.5769, 0.264], ["H", "2i", 0.1682, 0.6726, 0.5116], ["H", "2i", 0.1941, 0.4059, 0.9505], ["H", "2i", 0.3158, 0.4951, 0.72], ["H", "2i", 0.3055, 0.9306, 0.2064], ["H", "2i", 0.3247, 0.4239, 0.1029], ["H", "2i", 0.3901, 0.3022, 0.6712], ["H", "2i", 0.463, 0.0153, 0.8713], ["P", "2i", 0.0123, 0.9222, 0.6636], ["O", "2i", 0.0848, 0.51, 0.8026], ["O", "2i", 0.0937, 0.905, 0.8123], ["O", "2i", 0.129, 0.2988, 0.4274], ["O", "2i", 0.1872, 0.9579, 0.352], ["O", "2i", 0.2609, 0.331, 0.0155], ["O", "2i", 0.2856, 0.0439, 0.6244], ["O", "2i", 0.3317, 0.9225, 0.1147], ["O", "2i", 0.3559, 0.7095, 0.497], ["O", "2i", 0.4574, 0.4582, 0.682]], "relaxed_in": "r²SCAN+U (U = 1.7 eV on Mn)", "before_relaxation": {"source": "a calculated one from the Materials Project", "space_group": "P-1", "cell": {"a": 5.254, "b": 7.009, "c": 10.466, "alpha": 95.38, "beta": 101.49, "gamma": 110.01}, "sites": [["Mn", "1a", 0, 0, 0], ["Al", "1f", 0.5, 0, 0.5], ["Al", "1h", 0.5, 0.5, 0.5], ["H", "2i", 0.0895, 0.6521, 0.8184], ["H", "2i", 0.102, 0.5792, 0.2422], ["H", "2i", 0.1679, 0.6735, 0.5118], ["H", "2i", 0.1938, 0.4035, 0.9482], ["H", "2i", 0.2997, 0.4794, 0.7182], ["H", "2i", 0.3043, 0.945, 0.2116], ["H", "2i", 0.3366, 0.4119, 0.0978], ["H", "2i", 0.3778, 0.2889, 0.6675], ["H", "2i", 0.4622, 0.006, 0.8678], ["P", "2i", 0.0091, 0.9132, 0.6636], ["O", "2i", 0.0853, 0.5068, 0.8113], ["O", "2i", 0.0953, 0.8944, 0.8116], ["O", "2i", 0.1281, 0.3041, 0.4243], ["O", "2i", 0.1941, 0.9683, 0.3509], ["O", "2i", 0.2634, 0.3235, 0.0109], ["O", "2i", 0.2789, 0.0379, 0.6217], ["O", "2i", 0.3322, 0.9309, 0.12], ["O", "2i", 0.3572, 0.7106, 0.4972], ["O", "2i", 0.4426, 0.4447, 0.6793]]}}, "notes_on_the_results": {"notes": ["DFT reaches this structure both by itself and after a learned potential has taken the relaxation's first steps. No distortion of lower symmetry was looked for, except any that an order of spins or orbitals brings, so the crystal may be unstable against one.", "Another state ties with parallel spins, which are shown by convention.", "The lowest orders that were compared lie within 1 meV per magnetic atom of each other, so in this method the crystal would order only below about 10 K, if at all, unless other pairs of spins couple more strongly.", "Through its 6 O, Mn shares corners with 2 P. Through its 6 O, Al1 shares corners with 2 Al (Al–O–Al 136°) and 4 P. Through its 6 O, Al2 shares corners with 2 Al (Al–O–Al 136°) and 2 P. Through its 4 O, P shares corners with 1 Mn and 3 Al.", "The formation energy is relative to Mn's fitted energy, fcc Al, H₂ molecules, black P (measured enthalpies usually start from red P or else from white P, which lies higher) and O₂'s fitted energy.", "The relaxed crystal is itself among the listed phases, one from the Materials Project, and the Materials Project or the COD lists a sample in its space group.", "The magnetic order is undecided, since the lowest states are too close to rank with confidence.", "The gap depends on the order: in r²SCAN+U and on the same k-points, another state, with opposed spins and no net moment, has a gap that is 0.07 eV wider.", "Occupations of the d shells' natural orbitals, out of 1 for each spin, with U = 1.7 eV on Mn: Mn, majority 1.00 × 3, 0.99 × 2 and minority 0.08 × 2, 0.02 × 2, 0.01.", "The band gap is indirect, from the zone-boundary point k = (0.5, 0, 0) to Γ. Both edges of the gap belong to the majority spin. The least direct gap within one spin lies at Γ. Here k is in the reciprocal axes of the conventional cell."]}, "run_times": {"relaxation_and_ground_state": ["The learned potential PET-OMat, first guess at the structure, which DFT may not use (41 atoms): 21 s on 4 vCPUs (AMD EPYC).", "r²SCAN+U single point, 14 runs (spin-polarised): from 8 s (41 atoms, 30 k-points, light settings) to 27 s (82 atoms, 20 k-points, light settings) on 16 vCPUs, summing to 3.2 min.", "r²SCAN+U relaxation, 4 runs (spin-polarised): from 17 s (41 atoms, 24 k-points, 7 steps) to 55 s (82 atoms, 63 k-points, 2 steps) on 16 vCPUs (AMD EPYC), summing to 2.3 min.", "r²SCAN+U single point with band energies, 2 runs (41 atoms, 126 k-points, spin-polarised): 36 s (bands at 36 k-points) and 58 s (bands at 111 k-points) on 16 vCPUs (AMD EPYC).", "Together these used 1.9 vCPU-hours."]}}